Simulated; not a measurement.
{"material": "amorphous Ge₂₆Se₃₉S₃₅", "family": "infrared chalcogenide glasses", "design": {"base": "S", "second": "Se", "second_percent": 39, "third": "Ge", "third_percent": 26, "fourth": null, "fourth_percent": 0}, "nominal_atomic_percent": {"Ge": 26.0, "S": 35.0, "Se": 39.0}, "method": "One cell of this glass, which learned potentials quenched from the melt and DFT then relaxed. One cell's values scatter about the glass's. The melts were cooled under a load, which was chosen to bring six trial glasses near their measured densities. So fast a quench leaves more disorder than a real glass has, and the composition may really crystallise or unmix. VASP then calculated the cells in r²SCAN+rVV10 at one k-point, without spin. A cell counts as relaxed if no force is over 0.15 eV/Å. A learned potential proposes how the ions follow a strain or a field, and directions in which it slides are pinned. That can leave one cell's modulus a fifth too high. The moduli are Voigt's averages, an upper bound. Neighbours are counted within 0.4 Å of the sum of their covalent radii but not across four-membered rings, and their means are over the atoms. The mean bond length averages each kind of bond's median. The formation energy is from the elements' crystals and molecules, whose runs had their own cutoff and k-meshes, with no correction. The electrons' responses are plain r²SCAN's. The spectrum is of independent electrons on a finer mesh, with the empty bands raised by HSE06's shift. Tauc's line is fitted where α is 100,000 to 400,000 per cm. The index is at 1550 nm, from that spectrum alone. The index leaves out the defects' absorption, below the Tauc gap or under 0.25 eV in r²SCAN. A nearly gapless cell's index can be a fifth from the others'.", "check_against_measurements": {"summary": "Against measurements on chalcogenide films and glasses, this method's mean error, and its root-mean-square error in a change, were: density 3% low and 4% (32 cases, and 1 with no value); Young's modulus 14% low and 20% (32 cases); index 7% high and 11% (18 cases); dielectric constant κ 4% high and 24% (8 cases, and 2 with no value); Tauc gap 22% low and 29% (27 cases). Over amorphous materials of all sorts, they were 1% high and 2% for 50 bond lengths, and 1% high and 13% for 53 coordination numbers. Between like materials the Tauc gap did no better than predicting no change. There were too few cases to judge dielectric constant κ. No formation energy or thermal conductivity was compared.", "properties": {"density": {"bar": "met", "least_change_taken_as_resolved": "10%"}, "Young's modulus": {"bar": "missed, with an error in a change of 20%, against a bar of 13% and 44% for predicting no change", "least_change_taken_as_resolved": "22%"}, "refractive index": {"bar": "missed, with an error in a change of 11%, against a bar of 3.5% and 22% for predicting no change", "least_change_taken_as_resolved": "13%"}, "mean bond length": {"bar": "missed, with an error in a change of 2.7% among films, against a bar of 2% and 22% for predicting no change", "least_change_taken_as_resolved": "4%"}, "mean coordination number": {"bar": "missed, with an error in a change of 13% (15% among films), against a bar of 10% and 69% for predicting no change", "least_change_taken_as_resolved": "17%"}}, "failed": {"Tauc gap, between like materials": "an error in a change of 29%, against a bar of 9% and 24% for predicting no change"}}, "atoms_in_the_cell": {"Ge": 26, "S": 35, "Se": 39}, "density_g_per_cm3": 3.407, "youngs_modulus_gpa": 14.426, "mean_coordination": 2.52, "mean_bond_length_angstrom": 2.295, "formation_energy_ev_per_atom": -0.191, "static_dielectric_constant": 6.307, "refractive_index": 2.218, "tauc_gap_ev": 2.135, "bulk_modulus_gpa": 9.264, "shear_modulus_gpa": 5.815, "electronic_dielectric_constant": 4.927, "hse06_gap_between_levels_at_gamma_ev": 2.272, "failures": [], "structure_from_the_learned_potential": {"cubic_cell_side_angstrom": 14.199, "positions_angstrom": {"Ge": [[0.473, 3.237, 4.075], [12.138, 3.653, 9.445], [10.203, 9.562, 1.942], [5.852, 11.804, 6.69], [4.347, 1.57, 12.085], [2.265, 11.675, 7.184], [1.464, 11.444, 1.656], [13.903, 12.479, 9.469], [10.987, 6.029, 1.675], [3.649, 6.791, 0.689], [12.827, 11.711, 1.924], [7.51, 10.29, 13.877], [6.122, 12.923, 13.644], [14.069, 12.306, 12.884], [12.006, 5.062, 12.698], [3.935, 3.491, 8.995], [11.096, 0.299, 9.154], [5.899, 4.977, 6.504], [11.889, 2.716, 3.105], [5.372, 6.589, 9.665], [3.526, 10.682, 4.391], [5.678, 5.82, 3.203], [7.463, 0.341, 5.322], [9.901, 2.382, 11.737], [9.858, 7.861, 13.123], [7.451, 0.372, 2.362]], "S": [[2.219, 5.107, 1.104], [5.024, 13.654, 11.845], [0.201, 13.744, 11.219], [10.927, 11.386, 3.019], [7.937, 12.954, 3.833], [5.607, 0.089, 1.137], [10.681, 3.447, 13.51], [4.644, 4.572, 4.71], [1.162, 5.363, 4.475], [2.804, 12.574, 5.237], [4.33, 7.533, 2.686], [12.83, 5.928, 0.402], [1.799, 2.236, 6.865], [1.882, 12.356, 13.856], [3.954, 5.102, 10.522], [5.711, 14.042, 6.606], [2.572, 8.513, 13.97], [11.825, 5.4, 8.071], [11.809, 12.457, 8.665], [10.555, 9.211, 7.166], [0.267, 12.748, 3.033], [3.545, 10.933, 2.198], [0.132, 10.338, 9.941], [9.956, 3.634, 9.923], [12.681, 1.711, 8.463], [10.937, 9.606, 14.027], [5.36, 10.82, 13.721], [5.695, 10.512, 4.873], [8.974, 0.549, 8.416], [10.337, 4.297, 2.899], [9.139, 1.323, 6.501], [6.924, 1.947, 3.849], [2.363, 4.102, 7.509], [5.007, 8.395, 10.922], [1.03, 13.35, 7.927]], "Se": [[12.306, 13.065, 0.042], [13.911, 2.781, 1.878], [10.91, 0.275, 11.502], [5.661, 6.116, 13.848], [5.984, 4.438, 1.276], [8.427, 12.416, 13.434], [2.05, 3.988, 13.42], [8.125, 5.096, 5.668], [7.608, 5.908, 10.143], [1.795, 7.53, 12.15], [11.235, 7.842, 3.192], [6.007, 3.101, 7.925], [12.734, 2.698, 5.304], [13.265, 10.278, 11.878], [4.978, 6.988, 7.376], [3.062, 1.604, 10.073], [7.622, 6.819, 4.164], [13.629, 4.053, 11.266], [6.19, 3.101, 12.14], [7.914, 8.736, 12.141], [9.005, 6.324, 0.451], [2.35, 1.936, 4.754], [0.866, 9.824, 6.675], [10.749, 0.658, 3.0], [11.168, 6.888, 11.424], [9.75, 9.0, 9.18], [2.364, 8.767, 5.193], [7.836, 9.6, 1.95], [4.276, 11.189, 8.389], [8.772, 9.715, 5.941], [13.652, 6.484, 5.233], [9.373, 0.984, 1.121], [2.812, 1.803, 13.905], [8.176, 11.647, 7.182], [8.713, 6.936, 8.416], [7.808, 1.369, 12.074], [13.672, 6.481, 7.595], [14.05, 9.747, 1.375], [2.895, 8.801, 10.496]]}}, "structure_relaxed_by_dft": {"cubic_cell_side_angstrom": 14.371, "positions_angstrom": {"Ge": [[0.073, 3.662, 4.508], [12.238, 3.592, 9.453], [10.486, 9.446, 1.959], [6.0, 11.959, 6.653], [4.355, 1.749, 12.393], [2.405, 12.007, 7.23], [1.589, 11.449, 1.563], [14.277, 12.685, 9.593], [10.752, 5.862, 1.56], [3.673, 6.761, 0.811], [13.111, 11.579, 1.894], [7.879, 10.707, 13.94], [6.198, 13.228, 13.782], [14.259, 12.308, 12.997], [11.637, 4.86, 12.726], [4.052, 3.764, 9.281], [11.393, 0.224, 9.17], [5.994, 4.955, 6.645], [11.776, 2.86, 3.224], [5.61, 6.799, 9.752], [3.583, 11.0, 4.399], [5.636, 5.711, 3.355], [7.712, 0.285, 5.393], [9.703, 2.297, 11.38], [9.989, 7.923, 13.258], [7.821, 0.181, 2.425]], "S": [[2.022, 5.254, 1.169], [4.79, 13.921, 12.194], [0.153, 13.904, 11.437], [11.343, 11.15, 3.152], [8.206, 12.996, 3.999], [5.908, 0.096, 1.244], [9.925, 3.488, 13.241], [4.657, 4.455, 4.907], [1.07, 5.679, 4.776], [2.894, 12.921, 5.256], [4.403, 7.503, 2.8], [12.565, 5.556, 0.27], [1.263, 3.037, 7.549], [1.935, 12.332, 13.901], [4.182, 5.414, 10.762], [5.911, 14.201, 6.636], [2.942, 8.643, 14.231], [12.143, 5.606, 8.423], [12.218, 12.591, 8.698], [10.625, 9.19, 6.907], [0.352, 12.732, 2.93], [3.689, 11.138, 2.185], [0.357, 10.531, 10.03], [10.012, 3.589, 9.596], [12.848, 1.711, 8.358], [11.409, 9.311, 14.304], [5.669, 11.049, 13.903], [5.763, 10.734, 4.797], [9.243, 0.313, 8.452], [10.004, 3.952, 2.406], [9.277, 1.332, 6.662], [7.354, 1.865, 3.835], [2.558, 4.59, 7.799], [5.334, 8.679, 10.924], [1.335, 13.69, 8.205]], "Se": [[12.429, 12.884, 0.007], [13.955, 3.007, 2.275], [11.114, 0.408, 11.498], [5.515, 5.755, 14.095], [5.845, 4.232, 1.494], [8.487, 12.929, 13.238], [1.863, 4.088, 13.693], [8.178, 4.966, 5.686], [7.81, 6.045, 10.255], [2.112, 7.822, 12.344], [11.187, 7.529, 3.213], [6.08, 3.168, 8.188], [12.251, 3.689, 5.394], [13.435, 10.401, 11.82], [5.178, 7.053, 7.432], [3.056, 1.937, 10.381], [7.63, 6.698, 4.205], [13.357, 3.7, 11.555], [6.369, 2.999, 12.565], [8.377, 9.222, 12.162], [8.829, 6.496, 0.347], [1.537, 2.098, 5.56], [0.928, 10.212, 6.75], [11.077, 0.596, 3.308], [11.163, 6.853, 11.511], [10.132, 8.839, 9.0], [2.405, 9.125, 5.273], [8.163, 9.954, 1.819], [4.415, 11.333, 8.329], [8.712, 9.677, 5.911], [13.906, 6.937, 5.698], [9.909, 0.35, 1.28], [2.818, 1.987, 14.194], [8.284, 11.655, 7.18], [8.92, 6.821, 8.394], [7.537, 1.372, 11.267], [14.024, 6.661, 8.025], [0.047, 9.67, 1.319], [3.189, 9.153, 10.747]]}}, "run_times": ["melt and quench on a learned NEP in LAMMPS, and an anneal on PET-MAD-S 1.6, 6 runs (100 atoms): 847 to 1,446 s each on 4 vCPUs (AMD EPYC, Intel Xeon).", "r²SCAN+rVV10 relaxation in VASP, 6 runs (100 atoms): 417 to 1,494 s each on 16 vCPUs (AMD EPYC, Intel Xeon).", "r²SCAN response to a field in VASP, 3 runs (100 atoms): 1,365 to 5,092 s each on 16 vCPUs (AMD EPYC).", "r²SCAN+rVV10 force constants in VASP, 3 runs (100 atoms): 709 to 1,352 s each on 16 vCPUs (AMD EPYC, Intel Xeon).", "r²SCAN+rVV10 elastic constants in VASP, 6 runs (100 atoms): 1,015 to 1,922 s each on 16 vCPUs (AMD EPYC, Intel Xeon).", "HSE06 levels in VASP, 4 runs (100 atoms): 194 to 221 s each on 16 vCPUs (AMD EPYC, Intel Xeon).", "r²SCAN optical spectrum in VASP, 4 runs (100 atoms): 613 to 826 s each on 16 vCPUs (AMD EPYC).", "r²SCAN response to a field in VASP, with no result: 88 s on 16 vCPUs (Intel Xeon)."]}